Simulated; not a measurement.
{"series": "Loss of OtBu from Ga(OtBu)Z2 as a radical, in the gas", "what_changes": "the ligand Z, which stays", "about": "These values are gathered from the members' own records, and the series may have further members that aren't given here. A pair of members is compared in the methods that have both. The methods disagree on it if two put it in opposite orders, each by more than any stated margin, and it's otherwise too close to tell if one is within that margin. Signs are counted likewise. A percentage is null where the mean size is within the margin. Agreement between methods doesn't show that they're right.", "quantities": [{"quantity": "the reaction's enthalpy at 298 K, in kJ/mol", "methods_and_checks": ["Single points, in Gaussian bases, on PBE0-D3(BJ) structures, with shared vibrational and spin–orbit terms. CCSD(T) is in a triple-zeta basis, with MP2's correction to quadruple zeta. A member may never have been made. The check that follows covers only the members that are marked as within it. On 36 measured main-group bond enthalpies (nearly all to H, halogens or alkyls, and none of them to Ga or In), ωB97M-V is off by a mean of 10 kJ/mol (3.1%), and passes the marks that were set beforehand."], "members": [{"member": "GaH2(OtBu) (Z = H)", "ωB97M-V": 393.6, "PBE0-D3(BJ)": 378.8, "r²SCAN-D4": 377.5, "ωB97M(2)": 406.0, "CCSD(T)": 410.6}, {"member": "GaMe2(OtBu) (Z = Me)", "ωB97M-V": 399.4, "PBE0-D3(BJ)": 382.8, "r²SCAN-D4": 380.4, "ωB97M(2)": 410.3, "CCSD(T)": 415.7}, {"member": "GaCl2(OtBu) (Z = Cl)", "ωB97M-V": 360.9, "PBE0-D3(BJ)": 345.4, "r²SCAN-D4": 342.5, "ωB97M(2)": 374.9, "CCSD(T)": 381.0}, {"member": "Ga(OtBu)3 (Z = OtBu, tert-butoxo)", "ωB97M-V": 381.8, "PBE0-D3(BJ)": 360.4, "r²SCAN-D4": 354.2, "ωB97M(2)": 391.6, "CCSD(T)": 399.6}], "agreement": {"margin": 4.0, "all methods": {"on_each_member's_sign": {"agree": 4, "disagree": 0}, "on_each_pair's_order": {"agree": 5, "disagree": 0, "too_close_to_tell": 1}}, "PBE0-D3(BJ) against ωB97M-V": {"on_each_member's_sign": {"agree": 4, "disagree": 0}, "on_each_pair's_order": {"agree": 5, "disagree": 0, "too_close_to_tell": 1}, "mean_difference": -17.1, "mean_absolute_difference_as_percent_of_the_mean_size": 4.4, "mean_absolute_difference_in_changes_between_members_as_percent_of_their_mean_size": 16.4}, "r²SCAN-D4 against ωB97M-V": {"on_each_member's_sign": {"agree": 4, "disagree": 0}, "on_each_pair's_order": {"agree": 5, "disagree": 0, "too_close_to_tell": 1}, "mean_difference": -20.3, "mean_absolute_difference_as_percent_of_the_mean_size": 5.3, "mean_absolute_difference_in_changes_between_members_as_percent_of_their_mean_size": 27.6}, "ωB97M(2) against ωB97M-V": {"on_each_member's_sign": {"agree": 4, "disagree": 0}, "on_each_pair's_order": {"agree": 6, "disagree": 0}, "mean_difference": 11.8, "mean_absolute_difference_as_percent_of_the_mean_size": 3.1, "mean_absolute_difference_in_changes_between_members_as_percent_of_their_mean_size": 11.1}, "CCSD(T) against ωB97M-V": {"on_each_member's_sign": {"agree": 4, "disagree": 0}, "on_each_pair's_order": {"agree": 6, "disagree": 0}, "mean_difference": 17.8, "mean_absolute_difference_as_percent_of_the_mean_size": 4.6, "mean_absolute_difference_in_changes_between_members_as_percent_of_their_mean_size": 9.6}}}, {"quantity": "the length of the bond that breaks, in Å", "methods_and_checks": ["Relaxed in PBE0-D3(BJ), in the DFT code. On 33 measured gas-phase bond lengths, PBE0-D3(BJ) is off by a mean of 0.009 Å (0.5%), and passes the marks that were set beforehand."], "members": [{"member": "GaH2(OtBu) (Z = H)", "PBE0-D3(BJ)": 1.776}, {"member": "GaMe2(OtBu) (Z = Me)", "PBE0-D3(BJ)": 1.79}, {"member": "GaCl2(OtBu) (Z = Cl)", "PBE0-D3(BJ)": 1.748}, {"member": "Ga(OtBu)3 (Z = OtBu, tert-butoxo)", "PBE0-D3(BJ)": 1.768}]}]}